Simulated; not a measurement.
{"formula": "KMnSbSe3", "space_group": "P2_1/m", "property": "orbital make-up of the electronic states", "method": {"name": "r²SCAN+rVV10, with Löwdin's projections of the states", "program": "our DFT code", "known_error": "In our tests on 61 crystals, our DFT code and VASP agreed within 0.05 eV on a centre and 1 point on a share nine times in ten, but another choice of orbitals often changes a share by 10 to 60% of itself, and typically moves a centre by 0.1 eV, or by 0.3 for an early metal's d and 0.7 for a metal's p."}, "notes": ["Our DFT code projects the states on free atoms' orbitals, made orthogonal by Löwdin's method, and our own script averages over energy, so counts and shares are approximate.", "A shell's centre is the mean energy of the middle 80% of its filled states, over all its element's atoms, and its marks are the means around their 10% and 90% points. Its count includes its share of the bonds, so a formally empty shell has one too.", "Energies are from the valence-band top, and states are counted down to −12 eV, or −17 for K 3p, Sb 5s, Sb 5p and Se 4p. A shell may have gaps between its marks, so its centre is a mean and needn't be a level. Weight in a distant band can pull a mark far out, and the centre too.", "The shares of the highest filled and the lowest empty state are means over any states that are degenerate with them. Those within 0.3 eV can differ, since a flatter band nearby can outweigh that state.", "The rest of the states lies in shells that aren't named, such as most elements' outer s, or in no orbital, as between the atoms. Most metals' empty p shells aren't projected on, so their neighbours' counts and shares take in part of that weight.", "These states are calculated without spin–orbit coupling, which would split Sb 5p and Se 4p.", "The remaining notes are on the crystal's structure and ground state.", "Without a U, the gap in r²SCAN+rVV10 of a compound with moments on an open d shell can be several times too narrow.", "r²SCAN+rVV10 can choose the wrong magnetic order, or give one to a crystal that really has none."], "values": {"filled_shells": {"K 3p": {"electrons_per_atom": 6.0, "centre_eV": -13.63, "lower_mark_eV": -13.8, "upper_mark_eV": -13.3}, "Mn 3d": {"electrons_per_atom": 5.4, "centre_eV": -2.5, "lower_mark_eV": -3.7, "upper_mark_eV": -0.6}, "Sb 5s": {"electrons_per_atom": 1.9, "centre_eV": -7.98, "lower_mark_eV": -12.2, "upper_mark_eV": -0.6}, "Sb 5p": {"electrons_per_atom": 2.4, "centre_eV": null, "lower_mark_eV": null, "upper_mark_eV": -1.8}, "Se 4p": {"electrons_per_atom": 4.8, "centre_eV": -2.23, "lower_mark_eV": -4.4, "upper_mark_eV": -0.5}}, "shares_within_0.3_eV_of_the_valence_band_top_percent": {"Se 4p": 69, "Mn 3d": 16, "Sb 5s": 9, "Sb 5p": 3, "the rest": 3}, "shares_within_0.3_eV_of_the_conduction_band_bottom_percent": {"Sb 5p": 54, "Se 4p": 19, "Mn 3d": 7, "Sb 5s": 1, "the rest": 18}, "shares_of_the_highest_filled_state_percent": {"Se 4p": 71, "Mn 3d": 18, "Sb 5s": 7, "Sb 5p": 1, "the rest": 3}, "shares_of_the_lowest_empty_state_percent": {"Sb 5p": 59, "Se 4p": 13, "Mn 3d": 5, "the rest": 22}}, "structure": {"cell": {"a": 9.173, "b": 4.139, "c": 9.617, "beta": 103.37}, "sites": [["K", "2e", 0.1795, 0.25, 0.2221], ["Mn", "2e", 0.0845, 0.25, 0.5977], ["Sb", "2e", 0.6585, 0.25, 0.1334], ["Se", "2e", 0.1283, 0.25, 0.8675], ["Se", "2e", 0.5688, 0.25, 0.8554], ["Se", "2e", 0.8076, 0.25, 0.4939]], "relaxed_in": "r²SCAN+rVV10", "starting_structure": "a calculated one from the Alexandria database"}, "ground_state": {"method": "r²SCAN+rVV10", "program": "our DFT code", "energy_above_hull_meV_per_atom": 16, "magnetic_order": "antiferromagnetic"}, "notes_on_the_results": {"notes": ["Part of Sb 5p lies far down, among the s bands, which pull its lower mark down to −10.5 eV, and can pull its centre too, which comes out at −3.92 eV, so neither is given as a value.", "The highest energy at which K 3p holds most of the states is −13.36 eV, with no empty range between that and the next filled states."]}, "run_times": {"this_property": ["Our DFT code, r²SCAN+rVV10 single point with density of states (24 atoms, 54 k-points, 336-point k-mesh for the density of states, spin-polarised): 6.3 min on 16 vCPUs (Intel Xeon)."]}}